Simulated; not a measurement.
{"formula": "BiSe2", "space_group": "C2/m", "property": "core-level binding energy in X-ray photoemission", "of": {"line": "Bi 4f7/2"}, "method": {"name": "HSE06 without the valence electrons' spin–orbit coupling, with a core electron taken out of one atom in a supercell of 36 atoms, and the valence electrons relaxed (ΔSCF)", "program": "dft", "known_error": "In our tests without moments, this calculation in HSE06 put 15 measured lines of elements past Ti too low by 0.4 to 2.8 eV, so only differences between one element's crystals should be set against measurements."}, "notes": ["The hole leaves the supercell charged. The DFT code adds 0.14 eV for its periodic images, with the electrons' permittivity of 10.7 to 17.3 that it gives in r²SCAN.", "Counted from the valence band's top, an energy tells as much of that top as of the atom's charge, and a spectrum that is counted from the Fermi level would lie higher.", "The sites of Bi are numbered as the structure lists them, and a value without a site is the mean over its atoms.", "The energies are the calculation's own, with no measured line to set their scale. In the supercell, the DFT code's search for a lower state of the electrons was off. Satellites, vibrations and surfaces are left out.", "The remaining notes are on the crystal's structure and ground state.", "The ground state's two gaps alone don't show whether spin–orbit coupling has inverted the bands.", "Without spin–orbit coupling, the gap in r²SCAN+rVV10 of a compound of Pb, Bi or Po can be far wider than the real one, as it is in PbTe and Bi₂Te₃.", "With spin–orbit coupling a gap in r²SCAN+rVV10 is usually too narrow, unless the bands are inverted, so it needn't be nearer the real one than the gap without."], "structure": {"cell": {"a": 16.75, "b": 4.163, "c": 12.068, "beta": 127.48}, "sites": [["Bi", "4i", 0.1102, 0, 0.3941], ["Bi", "4i", 0.1988, 0, 0.0945], ["Se", "4i", 0.1551, 0, 0.8367], ["Se", "4i", 0.2895, 0, 0.6558], ["Se", "4i", 0.4152, 0, 0.4567], ["Se", "4i", 0.4635, 0, 0.0591]], "relaxed_in": "r²SCAN+rVV10", "starting_structure": "a calculated one from the Materials Project"}, "values": {"binding_energy_from_the_valence_band_top_eV": 156.27, "binding_energy_from_the_valence_band_top_by_site_eV": {"Bi1": 156.26, "Bi2": 156.28}, "counted_from": "the valence band's top"}, "ground_state": {"method": "r²SCAN+rVV10", "program": "dft", "energy_above_hull_meV_per_atom": 15, "magnetic_order": "none"}, "notes_on_the_results": {"notes": ["The same calculation in plain r²SCAN gives a mean of 157.66 eV. Part of that difference is the core's own, and alike in all of the element's crystals.", "The energies include +0.22 eV, by which a finer search of the k-points moves their zero in the ground state's own functional."]}, "run_times": {"this_property": ["HSE06 single point (12 atoms, 24 k-points): 69 s on 16 vCPUs (AMD EPYC).", "r²SCAN DFPT permittivity and Born charges with their ground state (12 atoms, 108 k-points, 504-point k-mesh for the field's response in a reduced basis): 18 min on 16 vCPUs (Intel Xeon).", "pydefect, image-charge correction: 2 s on 4 vCPUs (AMD EPYC).", "HSE06 ΔSCF core-level binding energy from a ground state and a spin-polarised core-hole run, 2 runs (36 atoms, 2×2×2 k-mesh): 22 to 26 min each on 32 vCPUs (Intel Xeon).", "r²SCAN+rVV10 single point (12 atoms, 24 k-points): 16 s on 4 vCPUs (Intel Xeon).", "r²SCAN single point (12 atoms, 24 k-points): 6 s on 4 vCPUs (AMD EPYC).", "r²SCAN ΔSCF core-level binding energy from a ground state and a spin-polarised core-hole run, 2 runs (36 atoms, 2×2×2 k-mesh): 64 to 92 s each on 16 vCPUs (Intel Xeon).", "Together these used 31 vCPU-hours."]}}